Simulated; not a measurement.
{"formula": "LaRuPtGa2", "space_group": "P4/nmm", "property": "Mössbauer parameters", "of": {"nucleus": "99Ru"}, "method": {"name": "r²SCAN", "program": "dft", "known_error": "In our tests its isomer shifts missed 11 measured ones by 0.06 mm/s on average, of a range of 1.9."}, "notes": ["The parameters are for atoms at rest. Velocities are for the γ ray of 89.4 keV. The coupling is eQVzz, for the excited level's tabulated quadrupole moment Q of +231 mb (Stone, IAEA, INDC(NDS)-0833, 2021).", "The isomer shift is against Ru metal, from the density at the nucleus by a straight line that is fitted to the measured shifts of 11 sites. Four of those are complex ions, which we calculated in salts of our own choice. We haven't compared this nucleus's calculated couplings with measured ones.", "Spin–orbit coupling is left out, which can move the gradients at and beside Pt. In our tests it moved some heavy elements' by next to nothing, and Bi's in Bi₂Se₃ by over half."], "structure": {"origin_choice": 2, "cell": {"a": 4.458, "c": 9.732}, "sites": [["La", "2c", 0.25, 0.25, 0.2237], ["Ru", "2a", 0.75, 0.25, 0], ["Pt", "2c", 0.25, 0.25, 0.6243], ["Ga", "2b", 0.75, 0.25, 0.5], ["Ga", "2c", 0.25, 0.25, 0.8848]], "relaxed_in": "r²SCAN", "starting_structure": "a calculated one from the Open Quantum Materials Database"}, "values": {"sites": {"Ru": {"isomer_shift_mm_per_s": -0.35, "quadrupole_coupling_mm_per_s": 1.12, "Vzz_1e21_V_per_m2": 14.5, "asymmetry": 0, "Vzz_axis": "along c"}}}, "ground_state": {"method": "r²SCAN", "program": "dft", "energy_above_hull_meV_per_atom": 6, "magnetic_order": "none"}, "notes_on_the_results": {"notes": ["By Löwdin's projections, Ru's d orbitals hold 7.53 electrons, and dxy + dx²−y² − (dxz + dyz)/2 − dz² is −0.23, with z along the axis of Vzz. These counts move charge from anions to cations, so they compare only between sites with like neighbours, and to about 0.03 electron. A positive imbalance makes Vzz more positive, but uneven p orbitals, which aren't counted, often outweigh it."]}, "run_times": {"this_property": ["r²SCAN single point with electric field gradients (10 atoms, 1,944 k-points): 22 s on 16 vCPUs (AMD EPYC).", "r²SCAN single point with electric field gradients (10 atoms, 968 k-points): 41 s on 4 vCPUs (AMD EPYC).", "r²SCAN single point (10 atoms, 486 k-points): 34 s on 4 vCPUs (AMD EPYC).", "Together these used 11 vCPU-minutes."]}}